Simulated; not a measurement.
{"formula": "Tl2NiVF6", "space_group": "Fm-3m", "property": "relaxed structure and formation energy", "method": {"name": "r²SCAN+U (U = 2.4 eV on Ni and 1 eV on V)", "program": "our DFT code", "known_error": "On oxides and halides with a U in our tests, it missed measured formation enthalpies by 0.03 eV per atom and volumes by 1% on average. Its competing phases and elements may have used any of our builds. Put on one zero, their energies agreed within 0.13 meV per atom in nine of ten, but about one magnetic run in fifty ended in another state."}, "notes": ["A learned potential took the relaxation's first steps, and DFT finished it. No distortion of lower symmetry was looked for, except any that an order of spins or orbitals brings, so the crystal may be unstable against one.", "The values with spin–orbit coupling rest on a further run, with no atom moved and the spins started along c. All the others leave it out. In our tests on six compounds, our DFT code and VASP differed by 0.01 eV per atom on average in the coupling's effect on the formation energy.", "The hull is built from a list of measured and predicted phases of these elements, in the same method. Most of those were relaxed by a learned potential and then loosely by DFT, which in a few left the potential's cell as it was.", "The energies of the metals with a U, and of O₂, F₂ and Cl₂, each have a shift that is fitted to measured formation enthalpies.", "In our tests on fluorides of Cr and Co, the method favoured the metal's higher valence by about 0.2 eV per metal atom, which bears on the energy above the hull.", "The formation energy is relative to hcp Tl, Ni's fitted energy, V's fitted energy and F₂'s fitted energy.", "Our list of phases has no other structure of this formula, so none was compared.", "In our tests on five chlorides and bromides, the gap in r²SCAN with a U was up to 1.5 eV too narrow. We have tested no fluoride, whose gap may be several eV too narrow.", "With spin–orbit coupling a gap in r²SCAN+U is usually too narrow, so it needn't be nearer the real one than the gap without.", "r²SCAN+U can choose the wrong magnetic order, or give one to a crystal that really has none."], "caution": "Some of these results are doubtful; see the notes after them.", "values": {"formation_energy_eV_per_atom": -2.391, "energy_above_hull_meV_per_atom": 47, "band_gap_eV": 1.59, "gap_is_direct": false, "least_direct_gap_eV": 1.81, "density_g_per_cm3": 7.4, "volume_Å3_per_atom": 14.2, "magnetic_order": "ferromagnetic", "kind_of_order_is_decided_in_this_method": true, "net_moment_μB_per_formula_unit": 5.0, "formation_energy_with_spin_orbit_eV_per_atom": -2.352, "band_gap_with_spin_orbit_eV": 1.48, "dimensions_of_bonding": 3, "is_polar": false, "nearest_neighbours_Å": {"Ni–F": 2.03, "V–F": 2.11, "Tl–F": 2.93}, "neighbours": {"Tl": "12 F at 2.93 Å [TlF₁₂ cuboctahedron]", "Ni": "6 F at 2.03 Å [NiF₆ octahedron]", "V": "6 F at 2.11 Å [VF₆ octahedron]", "F": "1 Ni at 2.03 Å, 1 V at 2.11 Å (Ni–F–V 180°) and 4 Tl at 2.93 Å"}, "shortest_distances_of_other_pairs_Å": {"Tl–Ni": 3.59, "Tl–V": 3.59}, "lowest_mixture_of_other_formulas": [{"formula": "Tl2VF5", "space_group": "C2/c", "share_of_atoms": 0.4, "formation_energy_eV_per_atom": -2.614, "structure_is_from": "Alexandria"}, {"formula": "TlVF4", "space_group": "C2/c", "share_of_atoms": 0.3, "formation_energy_eV_per_atom": -2.828, "structure_is_by_analogy": true}, {"formula": "TlNiF3", "space_group": "Pm-3m", "share_of_atoms": 0.25, "formation_energy_eV_per_atom": -2.176, "structure_is_from": "the Materials Project"}, {"formula": "Ni", "share_of_atoms": 0.05}], "energy_above_that_mixture_meV_per_atom": 47}, "structure": {"cell": {"a": 8.282}, "sites": [["Tl", "8c", 0.25, 0.25, 0.25], ["Ni", "4a", 0, 0, 0], ["V", "4b", 0.5, 0.5, 0.5], ["F", "24e", 0.2452, 0, 0]], "relaxed_in": "r²SCAN+U (U = 2.4 eV on Ni and 1 eV on V)", "before_relaxation": {"source": "a calculated one from the Alexandria database", "space_group": "Fm-3m", "cell": {"a": 8.415}, "sites": [["Tl", "8c", 0.25, 0.25, 0.25], ["Ni", "4a", 0, 0, 0], ["V", "4b", 0.5, 0.5, 0.5], ["F", "24e", 0.2445, 0, 0]]}}, "notes_on_the_results": {"notes": ["Through its 12 F, Tl shares faces with 6 Tl, 4 Ni and 4 V, and corners with 12 Tl. Through its 6 F, Ni shares faces with 8 Tl, and corners with 6 V. Through its 6 F, V shares faces with 8 Tl, and corners with 6 Ni.", "The lowest calculated mixture of competing phases rests on the fitted energy of Ni, with which that metal's compounds are usually off by 0.1 eV for each of its atoms, and seldom by over 0.3. Alloys and other metal-rich compounds of Ni are left out in r²SCAN+U, and one of them might lower the mixture.", "Occupations of the d shells' natural orbitals, out of 1 for each spin, with U = 2.4 eV on Ni and 1 eV on V: Ni, majority 1.00 × 5 and minority 1.00 × 3, 0.09 × 2; V, majority 0.99 × 3, 0.11 × 2 and minority 0.09 × 2, 0.03 × 3.", "The band gap runs from the top of the valence bands at X in the majority spin to the bottom of the conduction bands at X in the other. The least direct gap within one spin lies at X."]}, "run_times": {"relaxation_and_ground_state": ["The learned potential PET-OMat, first guess at the structure, which DFT may not use (10 atoms): 8 s on 4 vCPUs (AMD EPYC).", "Our DFT code, r²SCAN+U single point, 8 runs (spin-polarised): from 9 s (10 atoms, 4×4×4 k-mesh, light settings) to 42 s (40 atoms, 16 k-points, light settings) on 4 vCPUs (Intel Xeon), summing to 2.9 min.", "Our DFT code, r²SCAN+U relaxation (10 atoms, 4×4×4 k-mesh, spin-polarised, 6 steps): 24 s on 4 vCPUs (Intel Xeon).", "Our DFT code, r²SCAN+U relaxation, 4 runs (spin-polarised): from 5 s (10 atoms, 7×7×7 k-mesh, 2 steps) to 57 s (40 atoms, 128 k-points, 3 steps) on 16 vCPUs (Intel Xeon), summing to 1.7 min.", "Our DFT code, r²SCAN+U single point (10 atoms, 4×4×4 k-mesh, light settings): 9 s on 4 vCPUs (Intel Xeon).", "Our DFT code, r²SCAN+U single point with band energies, 4 runs (10 atoms, spin-polarised): from 10 s (4×4×4 k-mesh, bands at 8 k-points) to 28 s (8×8×8 k-mesh, bands at 32 k-points) on 4 vCPUs (Intel Xeon), summing to 78 s.", "Our DFT code, r²SCAN+U+SOC single point with band energies (10 atoms, 4×4×4 k-mesh, bands at 8 k-points): 33 s on 4 vCPUs (Intel Xeon).", "Our DFT code, r²SCAN+U+SOC single point with band energies (10 atoms, 4×4×4 k-mesh, with a search for the band edges over many further k-points): 10 s on 16 vCPUs (Intel Xeon).", "Together these used 52 vCPU-minutes."]}}